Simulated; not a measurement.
{"formula": "Pr3WO6Cl3", "space_group": "P6_3/m", "property": "elastic stiffness", "method": {"name": "r²SCAN, from the stresses under strains of about 1% with the atoms relaxed, at 0 K", "program": "our DFT code", "known_error": "In our tests of r²SCAN on semiconductors and insulators without moments, the bulk modulus was typically 6% from the measured one (167 crystals), and the shear modulus 4%, mostly too high (57)."}, "notes": ["The constants are the independent ones, in Voigt's notation, with x along a and y in the plane of a and b.", "The first three moduli are a polycrystal's, as Hill's means of Reuss's and Voigt's bounds, and they give the sound speeds and the Debye temperature. The hydrostatic bulk modulus is a single crystal's, in the limit of zero pressure. The minimum conductivity is Cahill's estimate of what vibrations alone would carry in the same solid fully disordered, at high temperature, and isn't the crystal's.", "An elastically stable crystal can still have unstable vibrations.", "With 4f held in the core, any softening from those electrons' order or their response to a strain is left out. In our tests on 19 such crystals of trivalent lanthanides, eight of them elements, the bulk modulus was typically 4% from the measured one.", "The values leave out spin–orbit coupling.", "The remaining notes are on the crystal's structure and ground state.", "Pr is calculated as trivalent, with its 4f electrons held in the core, so their moment and levels are left out. Its PAW file is pslibrary's, regenerated with an added f projector that was set by agreement with VASP.", "Pr's filled 4f level can really lie above the anions' bands, and narrow the gap greatly.", "The gap in r²SCAN is usually too narrow, unless a real 4f level lies inside it.", "The ground state's values with spin–orbit coupling are our DFT code's without it, plus the changes that VASP finds in r²SCAN, since our DFT code can't add it with our PAW files that hold 4f electrons in the core."], "values": {"bulk_modulus_GPa": 106, "shear_modulus_GPa": 57.2, "young_modulus_GPa": 145, "poisson_ratio": 0.27, "elastically_stable": true, "elastic_constants_GPa": {"C11": 180, "C12": 71.3, "C13": 56.8, "C33": 223, "C44": 51.5}, "density_g_per_cm3": 6.55, "hydrostatic_bulk_modulus_GPa": 105, "bulk_modulus_bounds_GPa": [105, 106], "shear_modulus_bounds_GPa": [56.4, 57.9], "universal_anisotropy_index": 0.14, "bulk_over_shear_modulus": 1.85, "young_moduli_along_x_y_z_GPa": [146, 146, 197], "linear_compressibilities_along_x_y_z_per_TPa": [3.36, 3.36, 2.77], "longitudinal_sound_speed_km_per_s": 5.27, "transverse_sound_speed_km_per_s": 2.95, "mean_sound_speed_km_per_s": 3.29, "debye_temperature_K": 390, "minimum_lattice_thermal_conductivity_W_per_m_K": 0.99}, "structure": {"cell": {"a": 9.366, "c": 5.401}, "sites": [["Pr", "6h", 0.4045, 0.0905, 0.25], ["W", "2c", "1/3", "2/3", 0.25], ["O", "12i", 0.1624, 0.5255, 0.0211], ["Cl", "6h", 0.0478, 0.8073, 0.25]], "relaxed_in": "r²SCAN", "starting_structure": "a calculated one from the Materials Project"}, "ground_state": {"method": "r²SCAN", "program": "our DFT code", "energy_above_hull_meV_per_atom": 0, "magnetic_order_without_4f_moments": "none"}, "run_times": {"this_property": ["Our DFT code, r²SCAN relaxation in a fixed cell for the elastic constants, 5 runs (26 atoms, 54 k-points): from 16 s (4 steps) to 39 s (5 steps) on 16 vCPUs (AMD EPYC), summing to 2.1 min."]}}